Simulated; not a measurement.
{"formula": "La2Pd17", "space_group": "R-3m", "property": "optical response and colour of a metal", "method": {"name": "r²SCAN", "program": "dft", "known_error": "In our tests on 21 metals, its reflectance near 633 nm missed the measured one by 4 percentage points in the median, but by 19 to 28 in copper, TiN and AuAl₂, and in an earlier test by 38 in VN."}, "notes": ["The spectrum is that of independent particles, without local fields or spin–orbit coupling. The free electrons' damping isn't calculated, but taken as 0.1 eV. The transitions between bands are smeared by 0.1 eV, and their lifetimes, which would smooth peaks and dips, are left out.", "A reflectance is a flat surface's at normal incidence, and the colour is that of its mirror reflection in daylight. They and ε are means over polarisations. The film is free-standing and has that mean ε, and the sunlight is AM1.5G. The sphere is far smaller than the wavelength, and a value for a range is a mean over photon energy.", "r²SCAN misplaces the f levels of La, so the transitions from or to them are unreliable.", "The lowest plasmon is taken as the first energy at which ε₁ rises through zero with an ε₂ under 2, or under 5 if that zero is sharp. The strongest peak of energy loss can lie far higher. Over 8 eV ε₁ often grazes zero, so the plasmon can be many eV wide, and another zero could have counted. Its energy hasn't been tested against measurement."], "structure": {"cell": {"a": 9.145, "c": 13.459}, "sites": [["La", "6c", 0, 0, 0.3332], ["Pd", "6c", 0, 0, 0.1007], ["Pd", "9d", 0.5, 0, 0.5], ["Pd", "18f", 0.3008, 0, 0], ["Pd", "18h", 0.1645, 0.8355, 0.4875]], "relaxed_in": "r²SCAN", "starting_structure": "a calculated one from the Alexandria database"}, "values": {"unscreened_plasma_energy_of_free_electrons_eV": 2.7, "polarisation_of_plasmon_and_onset": "none, as they are those of the mean ε", "lowest_plasmon_eV": 8.42, "interband_onset_eV": null, "reflectance_percent": {"450 nm": 54, "550 nm": 55, "633 nm": 59, "650 nm": 60}, "permittivity_at_633_nm": {"ε1": -5.6, "ε2": 20}, "interband_ε2": {"0.5 eV": 83, "0.75 eV": 63, "1 eV": 44, "1.25 eV": 33, "1.5 eV": 27, "2 eV": 19, "3 eV": 14, "5 eV": 5.9}, "plasmonic_quality_−ε1/ε2_at_633_nm": 0.28, "colour_CIELAB": {"L*": 80, "a*": 2, "b*": 2, "C*": 3}, "sunlight_absorbed_by_an_opaque_piece_percent": 37, "daylight_through_a_10_nm_film_percent": 24, "width_of_hyperbolic_range_eV": 0.0, "absorption_of_a_small_sphere_in_water_um2_per_um3": {"400 to 700 nm": 16, "700 to 1350 nm": 4.6}, "mean_interband_ε2_from_800_to_2500_nm": 47}, "ground_state": {"method": "r²SCAN", "program": "dft", "energy_above_hull_meV_per_atom": 10, "magnetic_order": "none"}, "notes_on_the_results": {"notes": ["With the transitions between bands, the lowest plasmon lies at 8.42 eV, where the mean ε₁ rises through zero and ε₂, with the free electrons' part, is 1.1.", "The mean ε₂ of the transitions between bands is already over 1 at 0.3 eV, the lowest energy that is looked at, so no onset is given. A clear window, in which it stays under 1 just above the plasmon, is looked for only where the plasmon lies under 5 eV.", "At 633 nm, depending on the polarisation, it reflects 58% across c and 63% along c, a contrast of 5 points.", "The absorption of a small sphere of it in water has no strong, clear peak between 0.5 and 5 eV, but rises to 90 μm² per μm³ by 5 eV. The sphere's plasmon needs ε₁ near −3.5 and a small ε₂."]}, "run_times": {"this_property": ["r²SCAN single point with independent-particle optics (19 atoms, 200 k-points, 371 bands, k·p interpolation between the k-points): 11 min on 4 vCPUs (Intel Xeon)."]}}